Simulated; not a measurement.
{"formula": "GdCr3(BO3)4", "space_group": "R32", "property": "refractive index and optical absorption", "method": {"name": "r²SCAN+U by independent particles, moved to HSE06's gap, without excitons, local fields, phonons or spin–orbit coupling", "program": "dft", "known_error": "We have no test on magnets, and in our tests on 54 other crystals with direct gaps over 1.2 eV, it missed the refractive index measured below the gap by 3% on average."}, "notes": ["In a magnet one shift for all transitions is crude, and those within an ion's own shell, which colour many such crystals, are missing. r²SCAN+U misplaces the f levels of Gd, so the transitions from or to them are unreliable.", "The onsets share the error of HSE06's gap. In our tests on 44 magnetic insulators of 3d metals, HSE06 missed the measured gap, mostly an edge of absorption, by 0.7 eV on average, and was usually too wide.", "The remaining notes are on the crystal's structure and ground state.", "In our tests on oxides, the gap in r²SCAN with a U missed measured ones by 0.5 eV on average, and was about as often too wide as too narrow.", "r²SCAN+U can choose the wrong magnetic order, or give one to a crystal that really has none."], "values": {"refractive_index_at_long_wavelengths": 1.9, "electronic_permittivity": 3.59, "refractive_index_at_589_nm": 1.93, "refractive_index_at_589_nm_by_polarisation": {"across c": 1.95, "along c": 1.87}, "birefringence_at_long_wavelengths": 0.075, "birefringence_at_589_nm": 0.08, "abbe_number": 41, "onset_of_direct_absorption_at_1_per_μm_eV": 5.0, "onset_above_band_gap_eV": 0.21, "onset_of_direct_absorption_at_10_per_μm_eV": 5.37, "direct_absorption_at_589_nm_per_μm": 0, "efficiency_of_an_ideal_solar_cell_0.5_μm_thick_by_direct_absorption_percent": 0.0}, "structure": {"cell": {"a": 9.497, "c": 7.505}, "sites": [["Gd", "3a", 0, 0, 0], ["Cr", "9d", 0.4448, 0, 0], ["B", "3b", 0, 0, 0.5], ["B", "9e", 0.5567, 0, 0.5], ["O", "9e", 0.145, 0, 0.5], ["O", "9e", 0.4112, 0, 0.5], ["O", "18f", 0.0289, 0.8139, 0.1832]], "relaxed_in": "r²SCAN+U (U = 1 eV on Cr)", "starting_structure": "a calculated one from the Materials Project"}, "ground_state": {"method": "r²SCAN+U", "program": "dft", "energy_above_hull_meV_per_atom": 9, "magnetic_order": "ferromagnetic"}, "notes_on_the_results": {"notes": ["Every transition is moved up by 1.60 eV, which makes the least direct gap 4.85 eV, as in HSE06. The band gap in HSE06 is 4.79 eV, and without phonons nothing is absorbed between the two.", "The transition across r²SCAN+U's least direct gap, at Γ, is weak: its Kane energy 2|p|²/m is 0.15 eV, as a mean over polarisations (0.00 across c and 0.46 along c). The first transition at that point whose mean Kane energy is 1 eV or more lies 2.20 eV higher.", "Some polarisation reaches 1 per μm at 4.87 eV, and at 5.01 eV all of them do, a spread of 0.14 eV. By axis, it is first reached at 5.01 eV across c and 4.87 eV along c.", "Up to 12 eV, the mean ε₂, smoothed, has peaks of 1.4 at 5.8 eV and 4.4 at 8.1 eV."]}, "run_times": {"this_property": ["HSE06 single point with band energies (20 atoms, 3×3×3 k-mesh, bands at 7 k-points, spin-polarised): 60 s on 16 vCPUs (AMD EPYC).", "r²SCAN+U single point with independent-particle optics, 2 runs (20 atoms, 256 k-points, spin-polarised): 65 s (1 k-point for the optics, 56 empty bands) and 9.4 min (76 empty bands) on 16 vCPUs (AMD EPYC).", "Together these used 3.1 vCPU-hours."]}}